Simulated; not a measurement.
{"formula": "CrAmTeO6", "space_group": "P-31c", "property": "magnetic ground state among collinear orders", "method": {"name": "r²SCAN+U (U = 1 eV on Cr)", "program": "dft", "known_error": "On oxides and halides with a U in our tests, it told rightly whether a magnet has a net moment or is an antiferromagnet in 158 of 184, missed measured ordered moments by 0.3 μB on average, and gave an order to 10 of 11 that really have none."}, "notes": ["The moments are spins alone, and a site's is that within a sphere whose radius is about 0.4 of its atom's shortest bond.", "The values with spin–orbit coupling rest on a further run, with no atom moved and the spins started along c. All the others leave it out.", "Nearly all the compounds of Am from which the hull is built are copies of like elements' compounds, so a missing competing phase is likelier than usual.", "A partly filled 5f shell has several states in r²SCAN, and a calculation can end in one that is up to 0.1 eV per atom above the lowest, with another gap and another ranking of the magnetic orders. In our tests against measurement, r²SCAN bound trivalent americium too weakly, by about 0.8 eV for each Am atom, and tetravalent by 0.4. So it can make americium divalent where it really isn't.", "The moments on americium are the spins alone, without the orbital moment. In trivalent americium, the usual kind, the orbital moment cancels the spin, so americium may really have no moment.", "r²SCAN puts the filled 5f levels of americium too high and the empty ones too low, so the real gap may be much wider than r²SCAN's, as it was by 1.5 to 2 eV in our tests of three dioxides.", "With spin–orbit coupling a gap in r²SCAN+U is usually too narrow, so it needn't be nearer the real one than the gap without."], "caution": "Some of these results are doubtful; see the notes after them.", "structure": {"cell": {"a": 5.151, "c": 10.153}, "sites": [["Cr", "2c", "1/3", "2/3", 0.25], ["Am", "2b", 0, 0, 0], ["Te", "2d", "2/3", "1/3", 0.25], ["O", "12i", 0.0082, 0.3711, 0.644]], "relaxed_in": "r²SCAN+U (U = 1 eV on Cr)", "starting_structure": "a guess, made by putting other elements into another crystal's structure, with its cell estimated from like compounds, by learned potentials and a fit to DFT's volumes"}, "values": {"magnetic_order": "antiferromagnetic", "kind_of_order_is_decided_in_this_method": true, "net_moment_μB_per_formula_unit": 0.0, "site_moments_μB": {"Cr": [2.42, -2.42], "Am": [5.49, -5.49]}, "with_spin_orbit": {"sizes_of_spin_moments_μB": {"Cr": 2.42, "Am": 5.32}}, "without_it_on_the_same_k_points": {"sizes_of_spin_moments_μB": {"Cr": 2.42, "Am": 5.49}}, "list_of_orders_from_another_structure_or_filling": [{"order": "the ground state's order (spins opposed in 1/3 of the Am–Cr pairs at 3.91 Å, none of the Am–Am pairs at 5.10 Å, 2/3 of the Cr–Cr pairs at 5.14 Å and 2/3 of the Am–Am pairs at 5.14 Å)", "energy_meV_per_magnetic_atom": -67}, {"order": "spins opposed in 2/3 of the Am–Cr pairs at 3.91 Å, none of the Am–Am pairs at 5.10 Å, 2/3 of the Cr–Cr pairs at 5.14 Å and 2/3 of the Am–Am pairs at 5.14 Å", "energy_meV_per_magnetic_atom": -66}, {"order": "spins opposed in half of the Am–Cr pairs at 3.91 Å, all of the Am–Am pairs at 5.10 Å, 2/3 of the Cr–Cr pairs at 5.14 Å and 2/3 of the Am–Am pairs at 5.14 Å", "energy_meV_per_magnetic_atom": -64}, {"order": "parallel spins", "energy_meV_per_magnetic_atom": 0}, {"order": "Am opposed to Cr (spins opposed in all of the Am–Cr pairs at 3.91 Å, none of the Am–Am pairs at 5.10 Å, none of the Cr–Cr pairs at 5.14 Å and none of the Am–Am pairs at 5.14 Å)", "energy_meV_per_magnetic_atom": 16.1}]}, "ground_state": {"method": "r²SCAN+U", "program": "dft", "energy_above_hull_meV_per_atom": 0}, "notes_on_the_results": {"notes": ["By their coarse meshes of k-points, the list's energies can be several meV off.", "Spins are opposed in 1/3 of the Am–Cr pairs at 3.91 Å and in none of the Am–Am pairs at 5.08 Å. The spins form (100) layers 1.5 Å apart, three up and three down.", "This is the lowest state found from 12 collinear starts. The list's distances and energies, per Cr or Am atom, are from rougher runs with fewer k-points, on the structure to which parallel spins first relaxed. With the two compared states relaxed and with the full k-points, this state lies 3.1 meV per Cr or Am atom below parallel spins. The list leaves out further states, from +7.7 up. In the list, the states at 0 and +16.1 are metals.", "The starting structure's symmetry leaves electrons in a partly filled degenerate level, which this order's lower symmetry splits. Parallel spins weren't found with the same distortion, so the small difference between the two may hold more than a coupling of the spins.", "In its magnetic order, a distortion strains the crystal by up to 0.7% and shifts atoms by up to 0.02 Å, which is averaged out in the structure that is given. Before that averaging, Am has 6 O (4 at 2.38 and 2 at 2.41 Å).", "The list is from before parallel spins gained 69 meV per Cr or Am atom, so its differences hold much of that gain, and aren't couplings of the spins.", "The ground state's band edges weren't searched for again with spin–orbit coupling, so its gap with that may be too wide."]}}